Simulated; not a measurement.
{"formula": "GeTaS2", "space_group": "P6_3/mmc", "property": "plasma frequency and Fermi velocity", "method": {"name": "r²SCAN", "program": "The DFT code and BoltzTraP2 26.3.1", "known_error": "In our tests on 28 metals, its plasma frequencies missed the measured ones by 13% in the median and were mostly too high, most of all in the magnets Fe and FeSn, at 1.7 and 2.6 times the measured."}, "notes": ["BoltzTraP2 interpolated the bands from 770 irreducible k-points. The sums over the Fermi surface are at 300 K, without spin–orbit coupling. The plasma frequency is Drude's, unscreened. All electrons are taken to have one mean free path λ, which isn't calculated. Correlations that make electrons heavier are left out."], "structure": {"cell": {"a": 3.271, "c": 16.858}, "sites": [["Ge", "2a", 0, 0, 0], ["Ta", "2c", "1/3", "2/3", 0.25], ["S", "4e", 0, 0, 0.1568]], "relaxed_in": "r²SCAN", "starting_structure": "a calculated one from the Alexandria database"}, "values": {"plasma_frequency_eV": 4.11, "rms_fermi_velocity_1e5_m_per_s": 6.4, "resistivity_times_mean_free_path_1e-16_ohm_m2": 21.5, "lowest_plasma_frequency_eV": 2.43, "highest_plasma_frequency_eV": 4.73, "resistivity_times_mean_free_path_along_best_axis_1e-16_ohm_m2": 16.8, "resistivity_times_mean_free_path_along_worst_axis_1e-16_ohm_m2": 48.7}, "ground_state": {"method": "r²SCAN", "program": "dft", "energy_above_hull_meV_per_atom": 130, "magnetic_order": "none"}, "notes_on_the_results": {"notes": ["The plasma frequency is 4.73 eV in the ab plane and 2.43 along c, with a root mean square of 4.11. On their own k-mesh, these sums have 0.31 states per eV and atom at the Fermi level.", "The resistivity times λ is 16.8 × 10⁻¹⁶ Ω m² in the ab plane and 48.7 along c, with a harmonic mean of 21.5."]}, "run_times": {"this_property": ["r²SCAN single point with band energies, 2 runs (8 atoms, 432 k-points): 19 s (bands at 132 k-points) and 21 s (bands at 48 k-points) on 4 vCPUs (Intel Xeon).", "r²SCAN single point with band energies, 5 runs (8 atoms, 432 k-points): from 11 s (bands at 320 k-points) to 47 s (bands at 770 k-points) on 16 vCPUs (Intel Xeon), summing to 93 s.", "BoltzTraP2, band interpolation and Boltzmann transport, 4 runs (8 atoms, 6 bands): from 11 s (320 irreducible k-points) to 14 s (770 irreducible k-points) on 4 vCPUs (AMD EPYC), summing to 51 s.", "Together these used 31 vCPU-minutes."]}}